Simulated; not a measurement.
{"formula": "CuCrRhSe4", "space_group": "Imma", "property": "relaxed structure and formation energy", "method": {"name": "r²SCAN", "program": "dft", "known_error": "On magnetic metals in our tests, it missed measured formation enthalpies by 0.08 eV per atom and volumes by 2% on average. Its competing phases and elements may have used any of our builds. Put on one zero, their energies agreed within 0.13 meV per atom in nine of ten, but about one magnetic run in fifty ended in another state."}, "notes": ["A learned potential took the relaxation's first steps, and DFT finished it. No distortion of lower symmetry was looked for, except any that an order of spins or orbitals brings, so the crystal may be unstable against one.", "The hull is built from a list of measured and predicted phases of these elements, in the same method. Most of those were relaxed by a learned potential and then loosely by DFT, which in a few left the potential's cell as it was.", "In our tests the cohesive energies of 22 transition metals missed by 0.4 eV per atom on average, and a compound carries its elements' errors in proportion.", "The states at the Fermi level are averaged over about 0.1 eV.", "A label such as Se1 counts that element's sites, in the structure's order.", "Our list of phases has no other structure of this formula, so none was compared.", "The relaxed crystal is itself among the listed phases, one from the Materials Project.", "Without a U, r²SCAN can turn an insulating sulfide or selenide with moments into a metal, as r²SCAN did GaV₄S₈ in our tests, though most such metals had no gap in HSE06 either.", "r²SCAN can give a metal moments that are too large, or that the real one lacks, and can choose the wrong order."], "values": {"formation_energy_eV_per_atom": -0.589, "energy_above_hull_meV_per_atom": 7, "cohesive_energy_eV_per_atom": 3.86, "band_gap_eV": 0.0, "states_at_fermi_level_per_eV_per_atom": 0.42, "unenhanced_sommerfeld_coefficient_mJ_per_K2_per_mol_of_atoms": 1.0, "density_g_per_cm3": 6.45, "volume_Å3_per_atom": 19.65, "magnetic_order": "ferromagnetic", "kind_of_order_is_decided_in_this_method": true, "net_moment_μB_per_formula_unit": 2.39, "dimensions_of_bonding": 3, "is_polar": false, "nearest_neighbours_Å": {"Cu–Se": 2.37, "Rh–Se": 2.5, "Cr–Se": 2.51}, "neighbours": {"Cu": "4 Se (2 at 2.37 and 2 at 2.38 Å) [CuSe₄ tetrahedron]", "Cr": "6 Se (4 at 2.51 and 2 at 2.52 Å) [CrSe₆ octahedron, angles 86 to 94°]", "Rh": "6 Se at 2.50 Å [RhSe₆ octahedron, angles 84 to 96°]", "Se1": "1 Cu at 2.37 Å, 1 Rh at 2.50 Å and 2 Cr at 2.51 Å", "Se2": "1 Cu at 2.38 Å, 2 Rh at 2.50 Å and 1 Cr at 2.52 Å"}, "shortest_distances_of_other_pairs_Å": {"Cr–Cr": 3.59, "Cr–Rh": 3.65, "Rh–Rh": 3.72}, "lowest_mixture_of_other_formulas": [{"formula": "CuCr2Se4", "space_group": "Fd-3m", "share_of_atoms": 0.5, "formation_energy_eV_per_atom": -0.709, "structure_is_from": "the Materials Project"}, {"formula": "CuRh2Se4", "space_group": "Fd-3m", "share_of_atoms": 0.5, "formation_energy_eV_per_atom": -0.483, "structure_is_from": "the Materials Project"}], "energy_above_that_mixture_meV_per_atom": 7}, "measured": ["Measured on CuCrRhSe4 (spinel, Fd-3m): saturation moment per atom 0.314 μB (4.5 K).", "Measured on CuCrRhSe4 (spinel, Fd-3m): saturation moment per atom 0.3 μB."], "structure": {"cell": {"a": 7.188, "b": 7.431, "c": 10.303}, "sites": [["Cu", "4e", 0, 0.25, 0.6294], ["Cr", "4c", 0.25, 0.25, 0.25], ["Rh", "4a", 0, 0, 0], ["Se", "8h", 0, 0.0143, 0.2424], ["Se", "8i", 0.2324, 0.25, 0.0059]], "relaxed_in": "r²SCAN", "before_relaxation": {"source": "a calculated one from the Materials Project", "space_group": "Imma", "cell": {"a": 7.213, "b": 7.469, "c": 10.37}, "sites": [["Cu", "4e", 0, 0.25, 0.6278], ["Cr", "4c", 0.25, 0.25, 0.25], ["Rh", "4a", 0, 0, 0], ["Se", "8h", 0, 0.0153, 0.2429], ["Se", "8i", 0.2326, 0.25, 0.0084]]}}, "notes_on_the_results": {"notes": ["Through its 4 Se, Cu shares corners with 6 Cr and 6 Rh. Through its 6 Se, Cr shares edges with 2 Cr and 4 Rh, and corners with 6 Cu. Through its 6 Se, Rh shares edges with 4 Cr and 2 Rh, and corners with 6 Cu.", "The formation energy is relative to fcc Cu, antiferromagnetic bcc Cr, fcc Rh and trigonal Se."]}, "run_times": {"relaxation_and_ground_state": ["The learned potential PET-OMat, first guess at the structure, which DFT may not use (14 atoms): 8 s on 4 vCPUs (AMD EPYC).", "r²SCAN single point, 2 runs (14 atoms): 19 s (45 k-points, spin-polarised) and 19 s (5×5×5 k-mesh, light settings) on 4 vCPUs (AMD EPYC).", "r²SCAN single point, 16 runs (spin-polarised): from 8 s (14 atoms, 192 k-points, light settings) to 2.6 min (56 atoms, 96 k-points) on 16 vCPUs (AMD EPYC), summing to 11 min.", "r²SCAN relaxation, 3 runs (spin-polarised): from 25 s (14 atoms, 144 k-points, 5 steps) to 1.8 min (28 atoms, 72 k-points, 5 steps) on 16 vCPUs (AMD EPYC), summing to 3.7 min.", "r²SCAN single point with band energies (14 atoms, 384 k-points, bands at 153 k-points, spin-polarised): 52 s on 16 vCPUs (AMD EPYC).", "Together these used 4.3 vCPU-hours."]}}